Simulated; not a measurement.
{"formula": "CuCrZrS4", "space_group": "P2/m", "property": "orbital make-up of the electronic states", "method": {"name": "r²SCAN, with Löwdin's projections of the states", "program": "our DFT code", "known_error": "In our tests on 61 crystals, our DFT code and VASP agreed within 0.05 eV on a centre and 1 point on a share nine times in ten, but another choice of orbitals often changes a share by 10 to 60% of itself, and typically moves a centre by 0.1 eV, or by 0.3 for an early metal's d and 0.7 for a metal's p."}, "notes": ["Our DFT code projects the states on free atoms' orbitals, made orthogonal by Löwdin's method, and our own script averages over energy, so counts and shares are approximate.", "A shell's centre is the mean energy of the middle 80% of its filled states, over all its element's atoms, and its marks are the means around their 10% and 90% points. Its count includes its share of the bonds, so a formally empty shell has one too.", "The shares of the highest filled and the lowest empty state are means over any states that are degenerate with them. Those within 0.3 eV can differ, since a flatter band nearby can outweigh that state.", "The rest of the states lies in shells that aren't named, such as most elements' outer s, or in no orbital, as between the atoms. Most metals' empty p shells aren't projected on, so their neighbours' counts and shares take in part of that weight.", "The remaining notes are on the crystal's structure and ground state.", "r²SCAN can choose the wrong magnetic order, or give one to a crystal that really has none."], "caution": "The crystal's structure or ground state is in some doubt; see the notes after the results.", "values": {"filled_shells": {"Cu 3d": {"electrons_per_atom": 9.7, "centre_eV": -2.15, "lower_mark_eV": -4.0, "upper_mark_eV": -0.9}, "Cr 3d": {"electrons_per_atom": 4.7, "centre_eV": -2.82, "lower_mark_eV": -5.9, "upper_mark_eV": -1.3}, "Zr 4d": {"electrons_per_atom": 2.7, "centre_eV": null, "lower_mark_eV": null, "upper_mark_eV": -1.4}, "S 3p": {"electrons_per_atom": 4.7, "centre_eV": -3.76, "lower_mark_eV": -5.7, "upper_mark_eV": -1.4}}, "shares_within_0.3_eV_of_the_valence_band_top_percent": {"S 3p": 49, "Cu 3d": 38, "Zr 4d": 6, "Cr 3d": 3, "the rest": 5}, "shares_within_0.3_eV_of_the_conduction_band_bottom_percent": {"Zr 4d": 62, "S 3p": 18, "Cr 3d": 6, "Cu 3d": 6, "the rest": 8}, "shares_of_the_highest_filled_state_percent": {"S 3p": 56, "Cu 3d": 41, "the rest": 4}, "shares_of_the_lowest_empty_state_percent": {"Zr 4d": 72, "S 3p": 12, "Cr 3d": 8, "Cu 3d": 1, "the rest": 7}}, "structure": {"cell": {"a": 5.878, "b": 3.573, "c": 6.109, "beta": 92.11}, "sites": [["Cu", "1a", 0, 0, 0], ["Cr", "1d", 0.5, 0, 0], ["Zr", "1h", 0.5, 0.5, 0.5], ["S", "2m", 0.2521, 0, 0.3124], ["S", "2n", 0.2595, 0.5, 0.8408]], "relaxed_in": "r²SCAN", "starting_structure": "a calculated one from the Materials Project"}, "ground_state": {"method": "r²SCAN", "program": "our DFT code", "energy_above_hull_meV_per_atom": 75, "magnetic_order": "antiferromagnetic"}, "notes_on_the_results": {"notes": ["Part of Zr 4d lies far down, among the s bands, which pull its lower mark down to −11.0 eV, and can pull its centre too, which comes out at −4.27 eV, so neither is given as a value.", "Energies are from the valence-band top, and states are counted down to −12 eV, or −17 for Cr 3d, Zr 4d and S 3p. A shell may have gaps between its marks, so its centre is a mean and needn't be a level. Weight in a distant band can pull a mark far out, and the centre too.", "The remaining notes are on the crystal's structure and ground state.", "The crystal lies 75 meV per atom above another structure of this formula, one from the Materials Project in space group Imma.", "Calculated moments can open a gap as narrow as this crystal's in one that is really a metal, as r²SCAN's do in TaSe₂, though a real gap may also be wider."]}, "run_times": {"this_property": ["Our DFT code, r²SCAN single point with density of states (14 atoms, 128 k-points, 784-point k-mesh for the density of states, spin-polarised): 35 s on 16 vCPUs (AMD EPYC)."]}}